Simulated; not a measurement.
{"formula": "Rb3VTeSe3", "space_group": "R3m", "property": "spin–orbit splittings at the band edges", "method": {"name": "r²SCAN with spin–orbit coupling", "program": "dft", "known_error": "In our tests on 11 semiconductors with no atom heavier than tellurium, r²SCAN's split-off energies were typically 5% under the measured ones (in Carrier and Wei, arXiv:cond-mat/0403409), while its gaps are usually too narrow, and its spin splittings have had only one test against measurement (Sakano et al., arXiv:1205.3005)."}, "notes": ["The bands, and so the gap, were made self-consistent with spin–orbit coupling, with no atom moved.", "Coordinates of k are in the reciprocal axes of the conventional cell.", "The remaining notes are on the crystal's structure and ground state.", "The gap in r²SCAN+rVV10 is typically 20 to 30% too narrow, by our tests."], "structure": {"cell": {"a": 10.899, "c": 8.166}, "sites": [["Rb", "9b", 0.1453, 0.8547, 0], ["V", "3a", 0, 0, 0.6175], ["Te", "3a", 0, 0, 0.3028], ["Se", "9b", 0.2203, 0.7797, 0.3783]], "relaxed_in": "r²SCAN+rVV10", "starting_structure": "a calculated one from the Open Quantum Materials Database"}, "values": {"r²SCAN_gap_without_the_coupling_eV": 1.4, "r²SCAN_gap_with_the_coupling_eV": 1.32, "valence_top_at": "zone-boundary point k = (0, 1, 0.5)", "conduction_bottom_at": "zone-boundary point k = (0, 1, 0.5)", "valence_split_off_energy_eV": 0.26, "valence_spin_splitting_meV": 0, "valence_spin_splitting_coefficient_α_eV_Å": "under 0.05", "conduction_spin_splitting_meV": 0}, "ground_state": {"method": "r²SCAN+rVV10", "program": "dft", "energy_above_hull_meV_per_atom": 52, "magnetic_order": "none"}, "notes_on_the_results": {"notes": ["Without the coupling, the valence edge at the zone-boundary point k = (0, 1, 0.5) has three levels within 58 meV. With it, the second pair of levels there lies 48 meV lower than the first, and the third 292 meV lower. That fits one threefold level which the crystal field has split, with a split-off energy of 264 meV, though the levels' orbitals weren't examined.", "Without the coupling, the conduction edge isn't a threefold level that lies clear of the other bands, so it gets no split-off energy.", "Spins at the valence edge: the band's two branches lie within 1 meV of each other. Near the zone-boundary point k = (0, 1, 0.5) they have no splitting that is linear in k, or one with a coefficient under 0.05 eV Å. The fit gives about 0.011, which is too small to be resolved here.", "Spins at the conduction edge: the band's two branches lie within 1 meV of each other. At the zone-boundary point k = (0, 1, 0.5) the level is fourfold, or nearly, so no one linear coefficient describes it."]}, "run_times": {"this_property": ["r²SCAN single point, 2 runs (8 atoms): 15 s (54 k-points) and 28 s (175 k-points) on 4 vCPUs (Intel Xeon).", "r²SCAN single point with band energies, 2 runs (8 atoms, 54 k-points): 13 s (bands at 3 k-points) and 28 s (bands at 33 k-points) on 4 vCPUs (Intel Xeon).", "r²SCAN+SOC single point with band energies (8 atoms, 54 k-points, with a search for the band edges over many further k-points): 43 s on 16 vCPUs (Intel Xeon).", "Together these used 17 vCPU-minutes."]}}